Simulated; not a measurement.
{"formula": "InGa3As4", "space_group": "P-43m", "property": "point defect", "of": {"defect": "Ga on In's site"}, "method": {"name": "r²SCAN+rVV10 supercell at one k-point, searched from several starting structures in PBEsol, corrected for its size, and set against HSE06's band edges", "program": "VASP 6.6.1, with our DFT code for the band edges and the permittivity, and pydefect 0.10.1 for the correction", "known_error": "This sort of defect wasn't checked systematically, but donors' levels deeper than 0.1 eV were 0.4 eV from measured ones on average, and anion vacancies' 0.6 eV; formation energies were 0.5 eV off for Schottky and Frenkel pairs, nearly all in halides, and a like calculation of neutral oxygen vacancies was 0.8 eV off."}, "notes": ["Charges from +2 to −2 were calculated, in a supercell of 48 atoms whose images lie 10.0 Å apart. There, at one mean-value k-point, away from Γ, VASP relaxed 13 defect structures with PBEsol, and then, with r²SCAN+rVV10, the best at each charge that the defect held. A relaxation stops, often at its first step in the second functional, once it is predicted to gain under 4 meV more in the first or 8 meV in the second, and that gain is counted. One that runs out of steps may have up to 50 meV left. The size correction (after Kumagai and Oba) uses a static permittivity of 14.3.", "An electron that might trap itself beside it wasn't sought. Only the nearest neighbours are listed, so longer bonds may be left out."], "caution": "Some of these results are doubtful; see the notes after them.", "structure": {"cell": {"a": 5.757}, "sites": [["In", "1a", 0, 0, 0], ["Ga", "3c", 0, 0.5, 0.5], ["As", "4e", 0.2596, 0.2596, 0.2596]], "relaxed_in": "r²SCAN+rVV10", "starting_structure": "an ordered model of a disordered alloy, made by putting other elements into a structure from the Materials Project or the Crystallography Open Database and relaxing it with the learned potential PET-OMat"}, "values": {"host_band_gap_eV": 1.0, "stable_charges": [0], "transition_levels": [], "formation_energy_with_fermi_level_at_valence_band_top_eV": {"0": -0.16}, "formation_energy_with_fermi_level_in_mid_gap_eV": -0.16, "growth_for_these_energies": {"favours_the_defect": "most", "chemical_potentials_from_elements_at_0_K_eV": {"Ga": -0.16, "In": 0.0}, "in_equilibrium_with": ["the phases into which the crystal would decompose, in its place", "solid GaAs from the Materials Project"]}}, "ground_state": {"method": "r²SCAN+rVV10", "program": "our DFT code", "energy_above_hull_meV_per_atom": 20, "magnetic_order": "none"}, "notes_on_the_results": {"notes": ["Its formation energy is below zero at every Fermi level, so either the crystal takes up this defect in bulk, or a competing phase that would limit it isn't listed.", "Aligned by the mean electrostatic potential, HSE06's valence-band top lies 0.15 eV below r²SCAN+rVV10's, and its conduction-band bottom 0.24 eV above r²SCAN+rVV10's, whose gap is 0.61 eV with the supercell's settings. Unless it is said below, a deep level stays put while those edges move, so its depth changes by that edge's shift.", "The defect is neutral at every Fermi level, with no level in the gap.", "At a charge of 0, it has 4 As at 2.45 Å, where In had 4 As at 2.59 Å.", "These energies put the crystal 20 meV per atom above its competing phases of other formulas, which is within the functional's error, so it is taken as level with them, which narrows the chemical potentials' range or fixes them.", "With the Fermi level at the valence-band top, the formation energy is 2.03 eV at a charge of +2. By these runs that charge is never stable, and in a larger cell the defect may not keep it.", "The remaining notes are on the crystal's structure and ground state.", "At its size, the gap in r²SCAN+rVV10 is typically 20 to 40% too narrow, by our tests, and can be under half the real one."]}, "run_times": {"this_property": ["Our DFT code, r²SCAN single point, 2 runs (8 atoms): 5 s (54 k-points) and 7 s (256 k-points) on 4 vCPUs (AMD EPYC).", "Our DFT code, r²SCAN single point with band energies, 3 runs (8 atoms): from 5 s (128 k-points, bands at 2 k-points) to 11 s (128 k-points, bands at 48 k-points) on 4 vCPUs (AMD EPYC), summing to 21 s.", "Our DFT code, HSE06 single point with band energies (8 atoms, 5×5×5 k-mesh, bands at 1 k-point): 36 s on 16 vCPUs (AMD EPYC).", "Our DFT code, r²SCAN DFPT Γ-point phonons, permittivity and Born charges with their ground state (8 atoms, 256 k-points, 256-point k-mesh for the density and further k-points of its own for the field's response): 33 s on 16 vCPUs (AMD EPYC).", "pydefect, finite-size charge corrections, 13 runs: 2 to 3 s each on 4 vCPUs, summing to 29 s.", "Its runs, timed or not, include those on the perfect crystal, and any on an element, but not those behind its hull of competing phases."]}}